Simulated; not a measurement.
{"formula": "Y8Co5", "space_group": "P2_1/c", "property": "magnetic ground state among collinear orders", "method": {"name": "r²SCAN", "program": "dft", "known_error": "On metals of V to Ni other than oxides and halides in our tests, it told rightly whether a magnet has a net moment or is an antiferromagnet in 82 of 96, made strong magnets' net moments 14% too large on average, and gave moments to 13 of 22 that have no magnetic order. Its competing phases and elements may have used any of our builds. Put on one zero, their energies agreed within 0.13 meV per atom in nine of ten, but about one magnetic run in fifty ended in another state."}, "notes": ["The moments are spins alone, and a site's is that within a sphere whose radius is about 0.4 of its atom's shortest bond.", "A label such as Y1 counts that element's sites, in the structure's order.", "r²SCAN puts the magnetic metals Cr, Fe and Co too low in energy beside many of their compounds, so one that has been made can seem unstable, most of all where that element is among its competing phases.", "Plain r²SCAN's moments in the antiferromagnetic metals that we tested were about right where the measured ones are large, but 1 to 2 μB too high where those are about 2 μB or less. Plain r²SCAN also gives moments, small or large, to many metals that have no magnetic order."], "caution": "Some of these results are doubtful; see the notes after them.", "values": {"magnetic_order": "antiferromagnetic", "kind_of_order_is_decided_in_this_method": true, "net_moment_μB_per_formula_unit": 0.0, "site_moments_μB": {"Y1": [0.06, -0.06], "Y3": [0.03, -0.03], "Y6": [0.03, -0.03], "Y7": [0.04, -0.04], "Y8": [0.08, -0.08], "Co1": [1.34, -1.34], "Co2": [1.43, -1.43], "Co3": [1.47, -1.47], "Co4": [1.3, -1.3], "Co5": [1.33, -1.33]}, "list_of_orders": [{"order": "spins opposed in none of the Co2–Co3 pairs at 2.24 Å, none of the Co2–Co2 pairs at 4.10 Å, all of the Co4–Co4 pairs at 4.36 Å, all of the Co1–Co5 pairs at 4.38 Å and none of the Co1–Co4 pairs at 5.13 Å", "energy_meV_per_magnetic_atom": -11.9}, {"order": "the ground state's order (spins opposed in none of the Co2–Co3 pairs at 2.24 Å, all of the Co2–Co2 pairs at 4.10 Å, all of the Co4–Co4 pairs at 4.36 Å, all of the Co1–Co5 pairs at 4.38 Å and none of the Co1–Co4 pairs at 5.13 Å)", "energy_meV_per_magnetic_atom": -11.8}, {"order": "spins opposed in none of the Co2–Co3 pairs at 2.24 Å, none of the Co2–Co2 pairs at 4.10 Å, none of the Co4–Co4 pairs at 4.36 Å, all of the Co1–Co5 pairs at 4.38 Å and all of the Co1–Co4 pairs at 5.13 Å", "energy_meV_per_magnetic_atom": -6.9}, {"order": "parallel spins", "energy_meV_per_magnetic_atom": 0}, {"order": "spins opposed in all of the Co2–Co3 pairs at 2.24 Å, none of the Co2–Co2 pairs at 4.10 Å, none of the Co4–Co4 pairs at 4.36 Å, all of the Co1–Co5 pairs at 4.38 Å and none of the Co1–Co4 pairs at 5.13 Å", "energy_meV_per_magnetic_atom": 47}]}, "structure": {"cell": {"a": 7.119, "b": 7.251, "c": 24.562, "beta": 101.61}, "sites": [["Y", "4e", -0.0025, 0.1807, 0.1656], ["Y", "4e", 0.134, 0.0157, 0.5651], ["Y", "4e", 0.1798, 0.6899, 0.197], ["Y", "4e", 0.2246, 0.1573, 0.9431], ["Y", "4e", 0.3269, 0.1807, 0.8002], ["Y", "4e", 0.307, 0.5438, 0.5828], ["Y", "4e", 0.3571, 0.686, 0.9626], ["Y", "4e", 0.478, 0.6754, 0.8249], ["Co", "4e", 0.0173, 0.6432, 0.4834], ["Co", "4e", 0.1273, 0.5216, 0.7734], ["Co", "4e", 0.1724, 0.0517, 0.364], ["Co", "4e", 0.3435, 0.0265, 0.2188], ["Co", "4e", 0.4839, 0.1079, 0.4051]], "relaxed_in": "r²SCAN", "starting_structure": "a measured one from the Crystallography Open Database"}, "ground_state": {"method": "r²SCAN", "program": "dft", "energy_above_hull_meV_per_atom": 42}, "notes_on_the_results": {"notes": ["By their coarse meshes of k-points, the list's energies can be several meV off.", "Spins are parallel out to 4.00 Å, and opposed in all of the Co2–Co2 pairs at 4.11 Å and in all of the Co4–Co4 pairs at 4.37 Å.", "This is the lowest state found from 72 collinear starts. The list's distances and energies, per Co, are from rougher runs with fewer k-points, on the structure relaxed from parallel spins. With the two compared states relaxed and with the full k-points, this state lies 19.5 meV per Co below parallel spins. The order that is lowest in the list has no final run to set against this one, so the pattern of the opposed spins is in doubt. The list leaves out further states, from −6.9 up."]}}